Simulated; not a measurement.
{"material": "amorphous In₈₃W₁₇ oxide", "family": "amorphous oxide semiconductors", "design": {"base": "In", "second": "W", "second_percent": 17, "third": null, "third_percent": 0, "fourth": null, "fourth_percent": 0}, "nominal_atomic_percent": {"In": 30.13, "O": 63.7, "W": 6.17}, "method": "One cell of this glass, which learned potentials quenched from the melt and DFT then relaxed. One cell's values scatter about the glass's. Springs kept the hot anions from pairing. So fast a quench leaves more disorder than a real glass has, and the composition may really crystallise or unmix. VASP then calculated the cells in r²SCAN+rVV10 at one k-point, without spin. A cell counts as relaxed if no force is over 0.15 eV/Å. A learned potential proposes how the ions follow a strain or a field, and directions in which it slides are pinned. That can leave one cell's modulus a fifth too high. The moduli are Voigt's averages, an upper bound. Neighbours are counted within 1.32 times the cation's usual distance to its three nearest anions, and their means are over the cations. The mean bond length averages each kind of bond's median. The formation energy is from the elements' crystals and molecules, whose runs had their own cutoff and k-meshes, with no correction. The electrons' responses are plain r²SCAN's. The spectrum is of independent electrons on a finer mesh, with the empty bands raised by HSE06's shift. Tauc's line is fitted where α is 30,000 to 200,000 per cm, and no gap is given where it ends well below the cells' lowest transitions. The index is at 633 nm, from ε∞ in a finite field, with that spectrum's dispersion.", "check_against_measurements": {"summary": "Against measurements on dense films and bulk glasses of oxides and oxynitrides, this method's mean error, and its root-mean-square error in a change, were: density 1% low and 5% (45 cases); Young's modulus 18% low and 21% (29 cases); index 1% high and 3% (34 cases); dielectric constant κ 3% low and 37% (76 cases); Tauc gap 13% low and 23% (31 cases, and 1 with no value). Over amorphous materials of all sorts, they were 1% high and 2% for 50 bond lengths, and 1% high and 13% for 53 coordination numbers. No formation energy or thermal conductivity was compared.", "properties": {"density": {"bar": "met", "least_change_taken_as_resolved": "12%"}, "Young's modulus": {"bar": "missed, with an error in a change of 21% (23% among films), against a bar of 11% and 64% for predicting no change", "least_change_taken_as_resolved": "26%"}, "refractive index": {"bar": "missed, with an error in a change of 4.1% among films, against a bar of 3.5% and 19% for predicting no change", "least_change_taken_as_resolved": "7%"}, "dielectric constant κ": {"bar": "missed, with an error in a change of 37% (45% among films), against a bar of 15% and 90% for predicting no change", "least_change_taken_as_resolved": "57%"}, "mean bond length": {"bar": "missed, with an error in a change of 2.7% among films, against a bar of 2% and 22% for predicting no change", "least_change_taken_as_resolved": "4%"}, "mean coordination number": {"bar": "missed, with an error in a change of 13% (15% among films), against a bar of 10% and 69% for predicting no change", "least_change_taken_as_resolved": "17%"}}}, "atoms_in_the_cell": {"In": 30, "O": 66, "W": 7}, "density_g_per_cm3": 7.062, "youngs_modulus_gpa": 96.337, "mean_coordination": 5.514, "mean_bond_length_angstrom": 2.097, "formation_energy_ev_per_atom": -1.901, "bulk_modulus_gpa": 104.723, "shear_modulus_gpa": 35.768, "failures": [], "structure_from_the_learned_potential": {"cubic_cell_side_angstrom": 11.102, "positions_angstrom": {"In": [[9.806, 10.505, 2.381], [8.633, 7.94, 7.823], [7.711, 7.873, 4.145], [1.308, 3.772, 10.378], [2.907, 0.905, 5.806], [7.907, 2.189, 4.326], [3.78, 8.337, 5.365], [0.195, 8.536, 10.403], [1.658, 4.384, 4.802], [4.785, 11.06, 8.371], [6.629, 8.576, 10.244], [6.989, 4.769, 2.424], [5.235, 7.755, 1.932], [6.56, 2.505, 7.639], [9.922, 5.444, 9.366], [3.601, 7.801, 10.025], [3.553, 3.665, 7.983], [4.486, 2.759, 0.358], [2.398, 9.825, 2.627], [8.857, 4.829, 5.853], [6.328, 10.321, 5.755], [9.768, 10.535, 5.97], [9.173, 7.568, 1.067], [4.562, 2.38, 3.58], [9.448, 10.698, 9.498], [1.255, 9.769, 7.619], [10.151, 4.315, 2.191], [1.864, 6.459, 7.623], [6.083, 5.319, 9.988], [1.653, 1.797, 2.595]], "O": [[5.81, 4.307, 0.679], [2.455, 10.178, 0.462], [2.201, 8.253, 6.597], [4.258, 6.17, 5.804], [4.86, 9.392, 9.564], [9.495, 8.498, 3.047], [8.128, 9.105, 5.952], [6.245, 3.467, 3.817], [6.958, 5.841, 6.097], [0.56, 10.725, 9.714], [8.102, 4.632, 9.995], [1.746, 8.151, 9.162], [3.003, 2.767, 4.923], [9.695, 0.854, 7.576], [3.939, 1.07, 10.27], [0.256, 7.244, 0.868], [9.888, 3.245, 8.592], [8.66, 5.641, 1.574], [9.528, 1.358, 10.525], [0.871, 5.44, 9.194], [8.843, 4.01, 3.853], [1.506, 1.771, 0.204], [5.265, 6.999, 11.011], [7.085, 2.292, 9.734], [0.663, 11.07, 2.5], [7.851, 11.08, 1.727], [2.578, 5.733, 3.361], [0.917, 0.541, 6.495], [5.641, 8.218, 6.51], [3.302, 2.907, 2.023], [10.968, 3.246, 6.084], [9.858, 9.651, 0.366], [0.524, 3.331, 3.293], [1.332, 2.324, 8.585], [3.895, 8.59, 3.383], [3.086, 0.474, 3.619], [5.141, 9.909, 1.411], [10.315, 9.36, 7.851], [8.165, 2.862, 1.292], [3.403, 3.874, 10.018], [2.966, 7.477, 1.055], [0.719, 6.337, 5.487], [7.239, 8.327, 1.086], [9.298, 6.683, 4.786], [6.609, 0.407, 7.427], [6.475, 9.532, 3.745], [1.229, 8.118, 3.168], [10.341, 3.872, 0.012], [2.707, 10.92, 8.58], [9.48, 6.06, 7.415], [1.615, 4.92, 1.008], [7.843, 9.579, 8.962], [4.188, 10.384, 6.162], [8.013, 2.944, 6.291], [4.007, 6.48, 8.384], [6.713, 6.968, 8.638], [5.61, 4.455, 8.03], [11.009, 9.02, 5.218], [9.151, 0.456, 4.248], [6.317, 6.607, 3.267], [4.393, 1.901, 7.34], [2.222, 4.606, 6.813], [6.128, 0.807, 4.187], [0.022, 6.039, 2.977], [5.551, 1.398, 1.778], [9.499, 7.416, 9.936]], "W": [[8.566, 2.872, 10.679], [2.188, 0.361, 10.369], [5.541, 6.429, 7.019], [10.963, 7.444, 4.347], [10.932, 2.241, 7.54], [1.716, 6.424, 1.93], [6.231, 10.925, 2.398]]}}, "structure_relaxed_by_dft": {"cubic_cell_side_angstrom": 11.081, "positions_angstrom": {"In": [[9.783, 10.481, 2.367], [8.609, 7.917, 7.805], [7.689, 7.84, 4.16], [1.323, 3.772, 10.357], [2.905, 0.913, 5.811], [7.876, 2.184, 4.318], [3.786, 8.321, 5.353], [0.182, 8.507, 10.361], [1.677, 4.381, 4.795], [4.784, 11.046, 8.356], [6.62, 8.564, 10.227], [6.968, 4.764, 2.434], [5.226, 7.736, 1.92], [6.566, 2.496, 7.638], [9.894, 5.418, 9.355], [3.59, 7.8, 9.995], [3.559, 3.665, 7.958], [4.514, 2.735, 0.355], [2.413, 9.81, 2.603], [8.884, 4.808, 5.846], [6.312, 10.298, 5.754], [9.729, 10.519, 5.956], [9.149, 7.551, 1.07], [4.554, 2.363, 3.577], [9.424, 10.681, 9.467], [1.25, 9.752, 7.581], [10.136, 4.306, 2.207], [1.837, 6.455, 7.598], [6.055, 5.302, 9.975], [1.64, 1.787, 2.553]], "O": [[5.785, 4.318, 0.702], [2.417, 10.141, 0.427], [2.196, 8.244, 6.567], [4.269, 6.162, 5.767], [4.854, 9.372, 9.528], [9.479, 8.478, 3.049], [8.114, 9.086, 5.943], [6.226, 3.468, 3.829], [6.974, 5.822, 6.08], [0.547, 10.722, 9.661], [8.067, 4.625, 9.978], [1.739, 8.14, 9.13], [3.035, 2.784, 4.953], [9.655, 0.838, 7.573], [3.932, 1.054, 10.248], [0.26, 7.219, 0.86], [9.846, 3.197, 8.614], [8.648, 5.635, 1.593], [9.46, 1.323, 10.555], [0.866, 5.436, 9.179], [8.836, 3.996, 3.859], [1.49, 1.771, 0.204], [5.253, 6.986, 10.976], [7.023, 2.299, 9.755], [0.658, 11.04, 2.484], [7.837, 11.045, 1.692], [2.575, 5.734, 3.36], [0.888, 0.592, 6.491], [5.644, 8.207, 6.485], [3.3, 2.888, 2.008], [10.931, 3.293, 6.1], [9.845, 9.627, 0.36], [0.535, 3.317, 3.301], [1.329, 2.334, 8.58], [3.899, 8.563, 3.371], [3.071, 0.474, 3.628], [5.109, 9.894, 1.393], [10.296, 9.313, 7.834], [8.14, 2.873, 1.317], [3.429, 3.865, 9.998], [2.975, 7.481, 1.052], [0.715, 6.329, 5.487], [7.215, 8.308, 1.095], [9.288, 6.672, 4.79], [6.622, 0.403, 7.42], [6.475, 9.513, 3.732], [1.235, 8.119, 3.157], [10.317, 3.851, 0.025], [2.697, 10.914, 8.533], [9.484, 6.044, 7.41], [1.637, 4.912, 0.996], [7.822, 9.564, 8.943], [4.176, 10.367, 6.166], [8.011, 2.931, 6.285], [3.997, 6.476, 8.354], [6.71, 6.965, 8.601], [5.614, 4.457, 8.002], [11.001, 9.032, 5.208], [9.139, 0.46, 4.224], [6.296, 6.592, 3.269], [4.405, 1.9, 7.335], [2.237, 4.615, 6.798], [6.116, 0.795, 4.192], [0.029, 6.034, 2.979], [5.556, 1.405, 1.794], [9.459, 7.388, 9.922]], "W": [[8.54, 2.866, 10.677], [2.167, 0.367, 10.323], [5.542, 6.401, 7.006], [10.945, 7.446, 4.337], [10.91, 2.225, 7.52], [1.717, 6.425, 1.916], [6.223, 10.889, 2.39]]}}, "run_times": ["melt and quench on the learned potential PET-MAD-S 1.6 (with VASP's single points, to correct its pressure), 6 runs (99 to 103 atoms): 2,645 to 4,719 s each on 16 vCPUs (AMD EPYC, Intel Xeon).", "r²SCAN+rVV10 relaxation in VASP, 6 runs (99 to 103 atoms): 562 to 4,084 s each on 16 vCPUs (AMD EPYC).", "r²SCAN response to a field in VASP, 4 runs (99 atoms): 1,366 to 3,021 s each on 16 vCPUs (AMD EPYC, Intel Xeon).", "r²SCAN+rVV10 force constants in VASP, 4 runs (99 atoms): 790 to 1,317 s each on 16 vCPUs (AMD EPYC, Intel Xeon).", "r²SCAN+rVV10 elastic constants in VASP, 6 runs (99 to 103 atoms): 1,754 to 2,367 s each on 16 vCPUs (AMD EPYC, Intel Xeon).", "HSE06 levels in VASP, 4 runs (99 atoms): 245 to 369 s each on 16 vCPUs (AMD EPYC).", "r²SCAN optical spectrum in VASP, 4 runs (99 atoms): 1,215 to 2,542 s each on 16 vCPUs (AMD EPYC, Intel Xeon)."]}